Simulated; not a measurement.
{"formula": "BaAu2O4", "space_group": "I4_1/a", "property": "point defect", "of": {"defect": "C on O's site"}, "method": {"name": "HSE06 supercell at one k-point, with the atoms held where r²SCAN left them after a search in PBEsol, and corrected for its size", "program": "VASP 6.6.1, with our DFT code for the band gap and the permittivities, and pydefect 0.10.1 for the correction", "known_error": "Only two deep acceptors' levels were checked, which were 0.06 and 0.13 eV deeper than measured."}, "notes": ["Charges from 0 to −2 were calculated, in a supercell of 70 atoms whose images lie 10.3 Å apart. There, at one mean-value k-point, away from Γ, VASP relaxed ten defect structures with PBEsol, and then, with r²SCAN, the best at each charge that the defect held. A relaxation stops, often at its first step in the second functional, once it is predicted to gain under 4 meV more in the first or 8 meV in the second, and that gain is counted. One that runs out of steps may have up to 50 meV left. The size correction (after Kumagai and Oba) uses a static permittivity of 9.5 to 11.4 by axis.", "Only the nearest neighbours are listed, so longer bonds may be left out.", "The remaining notes are on the crystal's structure and ground state.", "In our tests on compounds of Rh, Ir, Pd, Pt or Au with oxygen or a halogen, the gap in r²SCAN was typically 30 to 50% narrower than HSE06's, which may itself be too wide."], "caution": "Some of these results are doubtful; see the notes after them.", "structure": {"origin_choice": 2, "cell": {"a": 6.472, "c": 10.27}, "sites": [["Ba", "4a", 0, 0.25, 0.125], ["Au", "8d", 0, 0, 0.5], ["O", "16f", 0.1491, 0.0153, 0.3291]], "relaxed_in": "r²SCAN", "starting_structure": "a measured one from the Crystallography Open Database"}, "values": {"host_band_gap_eV": 3.1, "stable_charges": [0, -1, -2], "further_charges_may_be_stable": true, "transition_levels": [{"charges": "0/-1", "above_valence_band_eV": 2.11, "below_conduction_band_eV": 0.99}, {"charges": "-1/-2", "above_valence_band_eV": 2.62, "below_conduction_band_eV": 0.48}]}, "ground_state": {"method": "r²SCAN", "program": "our DFT code", "energy_above_hull_meV_per_atom": 0, "magnetic_order": "none"}, "notes_on_the_results": {"notes": ["VASP then ran HSE06 on three of the defect's structures and on the perfect cell, with the atoms held. Those are the states that were stable in r²SCAN or might become so, and the hybrid hasn't tested any other charge. The valence-band top is the perfect cell's highest level, moved by r²SCAN's step from its k-point to the true top, and the gap of 3.1 eV is HSE06's by our DFT code. These values leave out spin–orbit coupling, which narrows the ground state's gap by 0.09 eV.", "As the Fermi level rises through the gap, the defect's charge goes from 0 to −1, then −2. (0/−1) lies 2.11 eV above the valence-band top and 0.99 eV below the conduction-band bottom. (−1/−2) lies 2.62 eV above the valence-band top and 0.48 eV below the conduction-band bottom. No positive state was found to be stable in the gap.", "Counting from the valence-band top, the study from r²SCAN's energies, in the same gap, has (0/−1) at 2.22 eV; (−1/−2) at 2.71 eV.", "At a charge of −2, it has 1 O at 1.23 Å and 2 Au at 1.95 to 2.00 Å, where O had 2 Au at 2.01 Å and 2 Ba at 2.77 Å (of which 2 Ba are now 3.18 to 3.24 Å away), and lies 0.3 Å off the site, and one O atom has moved 3.0 Å towards the defect's site. At a charge of −1, with one unpaired electron and 80% of the atoms' spin on two Au and two O, it has 1 O at 1.22 Å and 2 Au at 1.96 to 2.00 Å, where O had 2 Au at 2.01 Å and 2 Ba at 2.77 Å (of which 2 Ba are now 3.17 to 3.27 Å away), and one O atom has moved 3.0 Å off its site. At a charge of 0, it has 1 O at 1.21 Å and 2 Au at 1.99 Å, where O had 2 Au at 2.01 Å and 2 Ba at 2.77 Å (of which 2 Ba are now 3.13 to 3.32 Å away), and one O atom has moved 2.9 Å off its site.", "No run was made at a positive charge, since the search stops where PBEsol shows no level of the defect's own for more holes, so such a state isn't ruled out. Not every starting structure settled in the search for a distortion that traps a hole at a charge of −2, so a lower state at a charge of −1 may have been missed.", "HSE06 often makes so wide a gap too narrow, by a few tenths of an eV or, in the widest, by over 2 eV, so levels may lie further from one edge or both than is given, and one just inside the true gap may be missed."]}, "run_times": {"this_property": ["Our DFT code, r²SCAN single point (14 atoms, 4×4×4 k-mesh): 10 s on 4 vCPUs (AMD EPYC).", "Our DFT code, HSE06 single point with band energies (14 atoms, 4×4×4 k-mesh, bands at 2 k-points): 59 s on 16 vCPUs (AMD EPYC).", "Our DFT code, r²SCAN single point with band energies (14 atoms, 5×5×5 k-mesh, bands at 4 k-points): 13 s on 4 vCPUs (AMD EPYC).", "Our DFT code, r²SCAN DFPT Γ-point phonons, permittivity and Born charges with their ground state (14 atoms, 75 k-points, further k-points of its own for the field's response): 1.7 min on 4 vCPUs (Intel Xeon Platinum 8375C).", "pydefect, finite-size charge corrections, 14 runs: 2 to 8 s each on 4 vCPUs (AMD EPYC), summing to 39 s.", "Its runs, timed or not, include those on the perfect crystal, and the semilocal search for the defect's structures."]}}